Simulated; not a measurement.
{"formula": "Mg4Sb2O9", "space_group": "P-3c1", "property": "point defect", "of": {"defect": "O vacancy", "site": ["O", "6f", 0.2864, 0, 0.25]}, "method": {"name": "r²SCAN supercell at one k-point, searched from several starting structures in PBEsol, corrected for its size, and set against HSE06's band edges", "program": "VASP 6.6.1, with our DFT code for the band edges and the permittivity, and pydefect 0.10.1 for the correction", "known_error": "Seven anion vacancies' levels were 0.6 eV from measured ones on average; formation energies were 0.5 eV off for Schottky and Frenkel pairs, nearly all in halides, and a like calculation of neutral oxygen vacancies was 0.8 eV off."}, "notes": ["Charges from +2 to −2 were calculated, in a supercell of 120 atoms whose images lie 10.3 Å apart. There, at one mean-value k-point, away from Γ, VASP relaxed eleven defect structures with PBEsol, and then, with r²SCAN, the best at each charge that the defect held. A relaxation stops, often at its first step in the second functional, once it is predicted to gain under 4 meV more in the first or 8 meV in the second, and that gain is counted. One that runs out of steps may have up to 50 meV left. The size correction (after Kumagai and Oba) uses a static permittivity of 8.3 to 11.1 by axis. Of two sites it is on the one that is lowest at a charge of +2, by 0.15 eV in PBEsol. Its other charges were started only there, and on another site its levels may differ.", "The remaining notes are on the crystal's structure and ground state.", "The gap in r²SCAN is typically 20 to 30% too narrow, by our tests."], "values": {"host_band_gap_eV": 4.82, "stable_charges": [2, 1, 0, -1], "transition_levels": [{"charges": "+2/+1", "above_valence_band_eV": 2.76, "below_conduction_band_eV": 2.07}, {"charges": "+1/0", "above_valence_band_eV": 3.09, "below_conduction_band_eV": 1.73}, {"charges": "0/-1", "above_valence_band_eV": 4.72, "below_conduction_band_eV": 0.11}], "formation_energy_with_fermi_level_at_valence_band_top_eV": {"+2": -2.84, "+1": -0.09, "0": 3.01, "-1": 7.72, "-2": 12.99}, "formation_energy_with_fermi_level_in_mid_gap_eV": 1.98, "growth_for_these_energies": {"favours_the_defect": "most", "chemical_potentials_from_elements_at_0_K_eV": {"O": -2.21}, "in_equilibrium_with": ["solid MgO from the Materials Project", "solid MgSb₂O₄ from the Materials Project"]}, "opposite_growth": {"chemical_potentials_from_elements_at_0_K_eV": {"O": -1.1}, "in_equilibrium_with": ["O₂ gas at 1000 K and 1 bar"], "adds_to_formation_energy_eV": 1.1}, "unpaired_electrons": {"+2": 0, "+1": 1, "0": 0, "-1": 1}, "capture_of_a_carrier": {"charge_before": 1, "captures": "hole", "zero_phonon_line_eV": 2.76, "relaxation_energy_eV": 1.38, "mean_phonon_energy_meV": 54, "huang_rhys_factor": 25.5, "classical_barrier_to_nonradiative_capture_eV": 0.34, "emission_peak_if_radiative_eV": 1.37, "emission_width_at_300_K_eV": 0.73}}, "structure": {"cell": {"a": 5.169, "c": 13.962}, "sites": [["Mg", "4d", "1/3", "2/3", 0.0175], ["Mg", "4d", "1/3", "2/3", 0.3131], ["Sb", "4c", 0, 0, 0.1441], ["O", "6f", 0.2864, 0, 0.25], ["O", "12g", 0.0288, 0.3525, 0.9144]], "relaxed_in": "r²SCAN", "starting_structure": "a calculated one from the Alexandria database"}, "ground_state": {"method": "r²SCAN", "program": "our DFT code", "energy_above_hull_meV_per_atom": 0, "magnetic_order": "none"}, "notes_on_the_results": {"notes": ["Aligned by the mean electrostatic potential, HSE06's valence-band top lies 0.87 eV below r²SCAN's, and its conduction-band bottom 0.27 eV above r²SCAN's, whose gap is 3.68 eV with the supercell's settings. These values leave out spin–orbit coupling, which hardly changes the ground state's gap. Unless it is said below, a deep level stays put while those edges move, so its depth changes by that edge's shift.", "At a charge of +2, its 2 nearest Mg (at first 2.05 Å away) move about 0.25 Å outwards, and its 2 nearest Sb (at first 2.09 Å away) move about 0.2 Å outwards. At a charge of +1, with one unpaired electron and 88% of the atoms' spin on six O and two Sb, its 2 nearest Mg (at first 2.05 Å away) move about 0.15 Å outwards, and its 2 nearest Sb (at first 2.09 Å away) move about 0.05 Å outwards. At a charge of 0, its 2 nearest Mg (at first 2.05 Å away) move about 0.1 Å outwards, and its 2 nearest Sb (at first 2.09 Å away) move about 0.05 Å inwards. At a charge of −1, with one unpaired electron and 93% of the atoms' spin on two Sb and six O, its 2 nearest Mg (at first 2.05 Å away) move about 0.1 Å outwards, and its 2 nearest Sb (at first 2.09 Å away) move about 0.1 Å inwards.", "At a charge of +1 the defect can capture a hole from the valence-band top, which frees 2.76 eV. The atoms then move, by 2.6 amu^½ Å in mass-weighted distance, and give 1.38 eV to phonons, so the emission peaks at 1.37 eV. Of that relaxation, 0.30 eV is the correction for the cell's size, mostly for the ions' polarisation beyond it. The motion and its forces are only those within the cell. By the forces that set off that motion, the phonons' mean energy is 54 meV, and so the Huang–Rhys factor is 25. That makes the band 0.65 eV wide at half its height in the cold, and 0.73 eV at 300 K. The two states' parabolas cross 0.34 eV up, which is the classical barrier to capture without light. Any error in HSE06's gap passes into these energies. Stiff modes rule the phonons' mean energy, so the Huang–Rhys factor is a lower bound. The hole is taken from its band's edge, though by this method it first traps itself in this crystal, by 0.73 eV, which would lower the zero-phonon line by as much. In our tests in GaN, this method's emission peaks were 0.15 to 0.9 eV too low.", "O₂ is taken as no richer than at 1000 K and 1 bar, and all else is at 0 K. With the Fermi level less than 1.42 eV above the valence-band top its energy is below zero, so it would form until it had pushed the Fermi level back.", "At a charge of −2, where it isn't stable, the last carriers may be the band's own, which only so small a cell holds near the defect. The level (0/−1) lies inside r²SCAN's own conduction band, and would leave the gap if it moved with that edge to HSE06's. The level (0/−1) lies so near the conduction-band bottom that the charge −1 may not be stable. HSE06 often makes so wide a gap too narrow, by a few tenths of an eV or, in the widest, by over 2 eV, so levels may lie further from one edge or both than is given, and one just inside the true gap may be missed. The edges' error also passes into the formation energies of charged states, and of those with a shallow or localised carrier."]}, "run_times": {"this_property": ["Our DFT code, HSE06 single point (30 atoms, 36 k-points): 46 s on 16 vCPUs (AMD EPYC).", "Our DFT code, r²SCAN single point with band energies (30 atoms, 72 k-points, bands at 4 k-points): 16 s on 4 vCPUs (AMD EPYC).", "Our DFT code, r²SCAN DFPT Γ-point phonons, permittivity and Born charges with their ground state (30 atoms, 36 k-points, further k-points of its own for the field's response): 64 s on 16 vCPUs (AMD EPYC).", "pydefect, finite-size charge corrections, 15 runs: 2 to 4 s each on 4 vCPUs, summing to 47 s.", "Its runs, timed or not, include those on the perfect crystal, and any on an element, but not those behind its hull of competing phases."]}}